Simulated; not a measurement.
{"formula": "Mg2ZnO3", "space_group": "Cmc2_1", "property": "point defect", "of": {"defect": "Mg vacancy"}, "method": {"name": "HSE06 supercell at one k-point, with the atoms held where r²SCAN left them after a search in PBEsol, and corrected for its size", "program": "VASP 6.6.1, with our DFT code for the band gap and the permittivities, and pydefect 0.10.1 for the correction", "known_error": "This sort of defect wasn't checked systematically, but donors' levels deeper than 0.1 eV were 0.3 eV from measured ones on average, and anion vacancies' 0.5 eV; it binds localised holes less deeply than our study in r²SCAN, by up to 2 eV in the widest gaps."}, "notes": ["Charges from +4 to −2 were calculated, in a supercell of 72 atoms whose images lie 9.8 Å apart. There, at one mean-value k-point, away from Γ, VASP relaxed 56 defect structures with PBEsol, and then, with r²SCAN, the best at each charge that the defect held. A relaxation stops, often at its first step in the second functional, once it is predicted to gain under 4 meV more in the first or 8 meV in the second, and that gain is counted. One that runs out of steps may have up to 50 meV left. The size correction (after Kumagai and Oba) uses a static permittivity of 6.1 to 7.3 by axis.", "At a charge of 0 or above, the vacancy's holes can bond the anions around it in many ways. So further starting structures brought those anions together, or moved one towards the empty site. The most promising new structures, if any, were also relaxed in r²SCAN, and count where it finds them clearly lower. A still lower one isn't ruled out.", "Only the nearest neighbours are listed, so longer bonds may be left out.", "The remaining notes are on the crystal's structure and ground state.", "The gap in r²SCAN is typically 20 to 30% too narrow, by our tests."], "caution": "Some of these results are doubtful; see the notes after them.", "values": {"host_band_gap_eV": 4.3, "stable_charges": null, "transition_levels": [{"charges": "+2/+1", "above_valence_band_eV": null, "below_conduction_band_eV": null}, {"charges": "+1/-1", "above_valence_band_eV": null, "below_conduction_band_eV": null}, {"charges": "-1/-2", "above_valence_band_eV": 2.12, "below_conduction_band_eV": 2.18}]}, "structure": {"cell": {"a": 9.781, "b": 5.645, "c": 5.131}, "sites": [["Mg", "8b", 0.1663, 0.168, 0], ["Zn", "4a", 0, 0.3324, 0.4979], ["O", "4a", 0, 0.3329, 0.8865], ["O", "8b", 0.1677, 0.1648, 0.3856]], "relaxed_in": "r²SCAN", "starting_structure": "a calculated one from the Alexandria database"}, "ground_state": {"method": "r²SCAN", "program": "our DFT code", "energy_above_hull_meV_per_atom": 72, "magnetic_order": "none"}, "notes_on_the_results": {"notes": ["VASP then ran HSE06 on five of the defect's structures and on the perfect cell, with the atoms held. Those are the states that were stable in r²SCAN or might become so, and the hybrid hasn't tested any other charge. The valence-band top is the perfect cell's highest level, moved by r²SCAN's step from its k-point to the true top, and the gap of 4.3 eV is HSE06's by our DFT code.", "As the Fermi level rises through the gap, the defect's charge seems to go from +2 to +1, then −1, then −2. (+2/+1) isn't settled, and came out 0.99 eV above the valence-band top and 3.31 eV below the conduction-band bottom. (+1/−1) isn't settled: at a charge of 0, a further hole may well be held like the one before it, but this method can't show by how much. Whatever that state's energy, the charges +1 and −1 cross 1.12 eV above the valence-band top and 3.18 eV below the conduction-band bottom, so the acceptor level is at least that deep. The charge of +1 may not be stable at all, since the state at a charge of 0 may lie lower. (−1/−2) lies 2.12 eV above the valence-band top and 2.18 eV below the conduction-band bottom.", "Counting from the valence-band top, the study from r²SCAN's energies, in the same gap, has (+2/+1) at 0.74 eV; (+1/−1) unsettled at 0.77 eV; (−1/−2) at 2.72 eV. That study's energy at a charge of −1 isn't plain r²SCAN's, whose self-interaction tends to spread a carrier. The trapped hole's energy is taken from its orbital, as calculated in the same structure without that carrier. Not all of that study's levels are settled.", "At a charge of −2, its 4 nearest O (at first 1.97 Å away) move by 0.2 to 0.5 Å outwards. At a charge of −1, with one unpaired electron and 78% of the atoms' spin on one O, its 4 nearest O (at first 1.97 Å away) move by 0.2 to 0.5 Å outwards. At a charge of +1, with one unpaired electron and 66% of the atoms' spin on one O, one O atom nearby moves 2.4 Å, into the empty site, and then has 1 O at 1.44 Å. At a charge of +2, one O atom nearby moves 2.2 Å, into the empty site, and then has 2 O at 1.47 to 1.51 Å.", "At a charge of +1, HSE06 leaves a force of 1.7 eV/Å, net of any in the perfect cell, on an atom, so that state might gain up to some tenths of an eV by relaxing. With self-interaction taken out, the study in r²SCAN traps a hole 2.72 eV from the valence-band top, at a charge of −1. Methods can differ by half an eV or more on such a carrier, even on one structure.", "HSE06 often makes so wide a gap too narrow, by a few tenths of an eV or, in the widest, by over 2 eV, so levels may lie further from one edge or both than is given, and one just inside the true gap may be missed.", "The remaining notes are on the crystal's structure and ground state.", "Another structure of this formula, one from the Materials Project in space group P-3m1, lies 38 meV per atom below the crystal."]}, "run_times": {"this_property": ["Our DFT code, r²SCAN single point (12 atoms, 72 k-points): 8 s on 4 vCPUs (AMD EPYC).", "Our DFT code, HSE06 single point (12 atoms, 36 k-points): 18 s on 16 vCPUs (AMD EPYC).", "Our DFT code, r²SCAN single point with band energies (12 atoms, 150 k-points, bands at 4 k-points): 12 s on 4 vCPUs (AMD EPYC).", "Our DFT code, r²SCAN DFPT Γ-point phonons, permittivity and Born charges with their ground state (12 atoms, 72 k-points, further k-points of its own for the field's response): 24 s on 16 vCPUs (AMD EPYC).", "pydefect, finite-size charge corrections, 66 runs: 2 to 4 s each on 4 vCPUs (AMD EPYC), summing to 2.9 min.", "Its runs, timed or not, include those on the perfect crystal, and the semilocal search for the defect's structures."]}}